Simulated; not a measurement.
{"formula": "LaMg11Cu", "space_group": "C2/m", "property": "Bader charges", "method": {"name": "r²SCAN, with Bader's analysis of the density", "program": "our DFT code", "known_error": "In our tests on over 100 crystals, our DFT code's and VASP's mean charges of an element differed by 0.01 e in the median, and by about 0.3 e at most, in perchlorates, where our DFT code's match a calculation with all the electrons."}, "notes": ["A Bader charge is not an oxidation state: in a salt it's usually smaller, and in an alloy it also counts how the atoms share the space.", "Our own script averages the atoms' charges, and gives any maximum of the density on a bond between two like atoms of a non-metal or metalloid to those atoms.", "Electrons between the atoms, as in an electride, count as an atom's unless the density has a maximum there."], "caution": "Some of these results are doubtful; see the notes after them.", "values": {"mean_charges_e": {"La": 1.07, "Mg": null, "Cu": -4.98}, "mean_basin_volumes_Å3": {"La": 29.6, "Mg": 15.6, "Cu": 61.3}, "electrons_outside_the_atoms_per_formula_unit": null}, "structure": {"cell": {"a": 5.694, "b": 14.446, "c": 7.679, "beta": 110.38}, "sites": [["La", "2a", 0, 0, 0], ["Mg", "2c", 0, 0, 0.5], ["Mg", "4e", 0.25, 0.25, 0], ["Mg", "8j", 0.0977, 0.3961, 0.2233], ["Mg", "8j", 0.1833, 0.1717, 0.3593], ["Cu", "2d", 0, 0.5, 0.5]], "relaxed_in": "r²SCAN", "starting_structure": "a calculated one from the Alexandria database"}, "ground_state": {"method": "r²SCAN", "program": "our DFT code", "energy_above_hull_meV_per_atom": 19, "magnetic_order": "none"}, "notes_on_the_results": {"notes": ["The density has maxima away from the nuclei, whose 3.47 electrons per formula unit belong to no atom.", "Some are so faint that a small change of the density could remove them. Mg has +0.67 e with them and about +0.35 without, so its charge is not settled.", "The basins leave out 11% of the cell, where the density is under 0.001 electrons per bohr³ or belongs to no atom."]}, "run_times": {"this_property": ["Our DFT code, r²SCAN single point with Bader charges (13 atoms, 375 k-points): 54 s on 16 vCPUs (AMD EPYC)."]}}